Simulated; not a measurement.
{"formula": "CoMoSeO6", "space_group": "P2_12_12", "property": "orbital make-up of the electronic states", "method": {"name": "r²SCAN+U+rVV10 (U = 2.3 eV on Co and 2.7 eV on Mo), with Löwdin's projections of the states", "program": "our DFT code", "known_error": "In our tests on eleven compounds of Cr to Ni, VASP's U, which acts on other orbitals than our DFT code's, gave the d states 1 to 9 points more of the valence edge, in one made the lowest empty state another band's, and moved the d states' centre up by up to 0.4 eV and the anion's p down by up to 0.6 in the five where those were compared, while another choice of orbitals often changes a share by 10 to 60% of itself."}, "notes": ["Our DFT code projects the states on free atoms' orbitals, made orthogonal by Löwdin's method, and our own script averages over energy, so counts and shares are approximate.", "A shell's centre is the mean energy of the middle 80% of its filled states, over all its element's atoms, and its marks are the means around their 10% and 90% points. Its count includes its share of the bonds, so a formally empty shell has one too.", "What a shell has below the lowest energy that is counted, as in the 2s bands of N, O and F, is left out, so its count can be short.", "Energies are from the valence-band top, and states are counted down to −12 eV. A shell may have gaps between its marks, so its centre is a mean and needn't be a level. Weight in a distant band can pull a mark far out, and the centre too.", "The U lowers the filled states of the shell that it acts on and raises the empty ones, so these figures depend on its size.", "The shares of the highest filled and the lowest empty state are means over any states that are degenerate with them. Those within 0.3 eV can differ, since a flatter band nearby can outweigh that state.", "The rest of the states lies in shells that aren't named, such as most elements' outer s, or in no orbital, as between the atoms. Most metals' empty p shells aren't projected on, so their neighbours' counts and shares take in part of that weight.", "These states are calculated without spin–orbit coupling, which would split Se 4p.", "The remaining notes are on the crystal's structure and ground state.", "In our tests on oxides, the gap in r²SCAN with a U missed measured ones by 0.5 eV on average, and was about as often too wide as too narrow.", "r²SCAN+U+rVV10 can choose the wrong magnetic order, or give one to a crystal that really has none."], "caution": "The crystal's structure or ground state is in some doubt; see the notes after the results.", "structure": {"cell": {"a": 4.942, "b": 5.094, "c": 8.712}, "sites": [["Co", "2a", 0, 0, 0.0267], ["Mo", "2b", 0, 0.5, 0.6807], ["Se", "2b", 0, 0.5, 0.2333], ["O", "4c", 0.1692, 0.2853, 0.5661], ["O", "4c", 0.2075, 0.6721, 0.1095], ["O", "4c", 0.2469, 0.1921, 0.2047]], "relaxed_in": "r²SCAN+U+rVV10 (U = 2.3 eV on Co and 2.7 eV on Mo)", "starting_structure": "a calculated one from the Open Quantum Materials Database"}, "values": {"filled_shells": {"Co 3d": {"electrons_per_atom": 7.2, "centre_eV": -2.48, "lower_mark_eV": -5.2, "upper_mark_eV": -0.4}, "Mo 4d": {"electrons_per_atom": 3.4, "centre_eV": -4.2, "lower_mark_eV": -6.0, "upper_mark_eV": -2.5}, "Se 4p": {"electrons_per_atom": 2.0, "centre_eV": -5.59, "lower_mark_eV": -7.2, "upper_mark_eV": -1.6}, "O 2p": {"electrons_per_atom": 4.8, "centre_eV": -3.14, "lower_mark_eV": -6.2, "upper_mark_eV": -1.0}}, "shares_within_0.3_eV_of_the_valence_band_top_percent": {"Co 3d": 62, "O 2p": 34, "Se 4p": 1, "Mo 4d": 1, "the rest": 2}, "shares_within_0.3_eV_of_the_conduction_band_bottom_percent": {"Mo 4d": 45, "O 2p": 28, "Se 4p": 15, "Co 3d": 4, "the rest": 8}, "shares_of_the_highest_filled_state_percent": {"Co 3d": 53, "O 2p": 44, "Se 4p": 1, "the rest": 2}, "shares_of_the_lowest_empty_state_percent": {"Mo 4d": 44, "O 2p": 28, "Se 4p": 18, "Co 3d": 1, "the rest": 9}}, "ground_state": {"method": "r²SCAN+U+rVV10", "program": "our DFT code", "energy_above_hull_meV_per_atom": 45, "magnetic_order": "antiferromagnetic"}, "notes_on_the_results": {"notes": ["The remaining notes are on the crystal's structure and ground state.", "The electrons with a U may settle in several states, and this is the lowest that a search found in this cell."]}, "run_times": {"this_property": ["Our DFT code, r²SCAN+U+rVV10 single point with density of states (18 atoms, 75 k-points, 847-point k-mesh for the density of states, spin-polarised): 2.2 min on 16 vCPUs (AMD EPYC)."]}}